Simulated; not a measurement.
{"formula": "WSe2", "space_group": "P6_3mc", "property": "infrared spectrum", "method": {"name": "r²SCAN+rVV10, from the harmonic vibrations at Γ and the Born charges, with the response to a field in r²SCAN", "program": "dft", "known_error": "In our tests of r²SCAN on 200 measured infrared and Raman lines of 41 crystals, half of the frequencies were within 1.6% and nine in ten within 7%, soft ones worst, but no intensity was compared with a measurement."}, "notes": ["By symmetry, the optical modes are 6E2, seen in Raman spectra alone; 5A1 + 5E1, seen in both Raman and infrared spectra; and 6B1, seen in neither.", "Only a few kinds of bond are examined in naming a mode's motion, so it may also stretch others.", "The lines are at their harmonic, transverse frequencies. Stability away from Γ wasn't calculated. Intensities are areas, averaged over directions and for a mole of the formula as it's written. A relative one has the largest as 100, and is null where symmetry forbids the line. Brackets give the direction of the field that is absorbed. Only the main shares of the kinetic energy are given.", "The values leave out spin–orbit coupling.", "The remaining notes are on the crystal's structure and ground state.", "The gap in r²SCAN+rVV10 is typically 20 to 30% too narrow, by our tests."], "caution": "Some of these results are doubtful; see the notes after them.", "values": {"infrared_active_lines": 10, "strongest_line_cm-1": 248, "its_intensity_km_per_mol": 25.4, "total_intensity_km_per_mol": 28.7, "highest_polar_longitudinal_frequency_cm-1": 311, "lines": [{"frequency_cm-1": 10, "symmetry": "E2", "relative_intensity": null, "raman_active": true, "kinetic_energy": "W 54%, Se 46%"}, {"frequency_cm-1": 14, "symmetry": "E2", "relative_intensity": null, "raman_active": true, "kinetic_energy": "W 54%, Se 46%"}, {"frequency_cm-1": 18, "symmetry": "E1 (⊥ c)", "relative_intensity": 0, "raman_active": true, "kinetic_energy": "W 54%, Se 46%"}, {"frequency_cm-1": 23, "symmetry": "B1", "relative_intensity": null, "raman_active": false, "kinetic_energy": "W 54%, Se 46%"}, {"frequency_cm-1": 25, "symmetry": "B1", "relative_intensity": null, "raman_active": false, "kinetic_energy": "W 54%, Se 46%"}, {"frequency_cm-1": 34, "symmetry": "A1 (∥ c)", "relative_intensity": 0, "raman_active": true, "kinetic_energy": "W 55%, Se 45%"}, {"frequency_cm-1": 174, "symmetry": "E1 (⊥ c)", "relative_intensity": 0, "raman_active": true, "kinetic_energy": "Se 100%"}, {"frequency_cm-1": 175, "symmetry": "E2", "relative_intensity": null, "raman_active": true, "kinetic_energy": "Se 100%"}, {"frequency_cm-1": 175, "symmetry": "E2", "relative_intensity": null, "raman_active": true, "kinetic_energy": "Se 100%"}, {"frequency_cm-1": 176, "symmetry": "E1 (⊥ c)", "relative_intensity": 0, "raman_active": true, "kinetic_energy": "Se 100%"}, {"frequency_cm-1": 248, "symmetry": "E1 (⊥ c)", "relative_intensity": 100, "raman_active": true, "kinetic_energy": "Se 54%, W 46%", "motion": "stretches W–Se"}, {"frequency_cm-1": 248, "symmetry": "E2", "relative_intensity": null, "raman_active": true, "kinetic_energy": "Se 54%, W 46%", "motion": "stretches W–Se"}, {"frequency_cm-1": 248, "symmetry": "E2", "relative_intensity": null, "raman_active": true, "kinetic_energy": "Se 54%, W 46%", "motion": "stretches W–Se"}, {"frequency_cm-1": 248, "symmetry": "E1 (⊥ c)", "relative_intensity": 0, "raman_active": true, "kinetic_energy": "Se 54%, W 46%", "motion": "stretches W–Se"}, {"frequency_cm-1": 251, "symmetry": "A1 (∥ c)", "relative_intensity": 0, "raman_active": true, "kinetic_energy": "Se 100%", "motion": "stretches W–Se"}, {"frequency_cm-1": 253, "symmetry": "B1", "relative_intensity": null, "raman_active": false, "kinetic_energy": "Se 100%", "motion": "stretches W–Se"}, {"frequency_cm-1": 253, "symmetry": "B1", "relative_intensity": null, "raman_active": false, "kinetic_energy": "Se 100%", "motion": "stretches W–Se"}, {"frequency_cm-1": 255, "symmetry": "A1 (∥ c)", "relative_intensity": 0, "raman_active": true, "kinetic_energy": "Se 100%", "motion": "stretches W–Se"}, {"frequency_cm-1": 308, "symmetry": "A1 (∥ c)", "relative_intensity": 13, "raman_active": true, "kinetic_energy": "Se 54%, W 46%", "motion": "stretches W–Se"}, {"frequency_cm-1": 310, "symmetry": "B1", "relative_intensity": null, "raman_active": false, "kinetic_energy": "Se 54%, W 46%", "motion": "stretches W–Se"}, {"frequency_cm-1": 310, "symmetry": "B1", "relative_intensity": null, "raman_active": false, "kinetic_energy": "Se 54%, W 46%", "motion": "stretches W–Se"}, {"frequency_cm-1": 311, "symmetry": "A1 (∥ c)", "relative_intensity": 0, "raman_active": true, "kinetic_energy": "Se 55%, W 45%", "motion": "stretches W–Se"}]}, "structure": {"cell": {"a": 3.303, "c": 26.5}, "sites": [["W", "2b", "1/3", "2/3", 0], ["W", "2b", "1/3", "2/3", 0.2517], ["Se", "2a", 0, 0, 0.0628], ["Se", "2a", 0, 0, 0.4372], ["Se", "2b", "1/3", "2/3", 0.6889], ["Se", "2b", "1/3", "2/3", 0.8145]], "relaxed_in": "r²SCAN+rVV10", "starting_structure": "a calculated one from the Open Quantum Materials Database"}, "ground_state": {"method": "r²SCAN+rVV10", "program": "dft", "energy_above_hull_meV_per_atom": 5, "magnetic_order": "none"}, "notes_on_the_results": {"notes": ["The Born charges, as means over directions and each element's atoms, are −0.88 for W and 0.44 for Se. A line's dipole needn't follow from the mean Born charges, since their principal values run from −1.07 to −0.50 for W.", "The lowest vibration at Γ, at 10 cm⁻¹, is too near zero to tell whether the crystal would distort.", "The remaining notes are on the crystal's structure and ground state.", "The crystal lies 5 meV per atom above another structure of this formula, a measured one (COD 9012193) in space group P6_3/mmc."]}, "run_times": {"this_property": ["r²SCAN+rVV10 finite-difference Γ-point phonons with their ground state (12 atoms, 64 k-points): 25 s on 16 vCPUs (AMD EPYC).", "r²SCAN DFPT permittivity and Born charges with their ground state (12 atoms, 64 k-points, 242-point k-mesh for the density and further k-points of its own for the field's response): 61 s on 16 vCPUs (AMD EPYC).", "Together these used 23 vCPU-minutes."]}}